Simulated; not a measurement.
{"formula": "Sr2CuAg3", "space_group": "Fmmm", "property": "relaxed structure and formation energy", "method": {"name": "r²SCAN", "program": "dft", "known_error": "On alloys and other crystals with few anions or none in our tests, it missed measured formation enthalpies by 0.05 eV per atom and volumes by 1.5% on average. Its competing phases and elements may have used any of our builds. Put on one zero, their energies agreed within 0.13 meV per atom in nine of ten, but about one magnetic run in fifty ended in another state."}, "notes": ["A learned potential took the relaxation's first steps, and DFT finished it. No distortion of lower symmetry was looked for, except any that an order of spins or orbitals brings, so the crystal may be unstable against one.", "The hull is built from a list of measured and predicted phases of these elements, in the same method. Most of those were relaxed by a learned potential and then loosely by DFT, which in a few left the potential's cell as it was.", "In our tests the cohesive energies of 22 transition metals missed by 0.4 eV per atom on average, and a compound carries its elements' errors in proportion.", "The states at the Fermi level are averaged over about 0.1 eV.", "A label such as Sr1 counts that element's sites, in the structure's order.", "The formation energy is relative to fcc Sr (ferromagnetic in r²SCAN, unlike the real metal; the moments lower that metal by about 8 meV per Sr atom), fcc Cu and fcc Ag.", "Our list of phases has no other structure of this formula, so none was compared."], "values": {"formation_energy_eV_per_atom": -0.202, "energy_above_hull_meV_per_atom": 39, "cohesive_energy_eV_per_atom": 2.88, "band_gap_eV": 0.0, "states_at_fermi_level_per_eV_per_atom": 0.36, "unenhanced_sommerfeld_coefficient_mJ_per_K2_per_mol_of_atoms": 0.84, "density_g_per_cm3": 6.09, "volume_Å3_per_atom": 25.56, "magnetic_order": "none", "dimensions_of_bonding": 3, "is_polar": false, "nearest_neighbours_Å": {"Cu–Ag": 2.59, "Sr–Ag": 3.34}, "neighbours": {"Sr1": "8 Ag (4 at 3.34 and 4 at 3.35 Å) and 4 Cu at 3.38 Å", "Sr2": "10 Ag (4 at 3.35 and 6 at 3.44 Å) and 2 Cu at 3.38 Å", "Cu": "3 Ag at 2.59 Å and 6 Sr at 3.38 Å", "Ag1": "1 Cu at 2.59 Å, 2 Ag at 2.76 Å and 6 Sr (4 at 3.35 and 2 at 3.44 Å)", "Ag2": "1 Cu at 2.59 Å, 2 Ag at 2.76 Å and 6 Sr (2 at 3.34, 2 at 3.35 and 2 at 3.44 Å)"}, "lowest_mixture_of_other_formulas": [{"formula": "SrAg2", "space_group": "Imma", "share_of_atoms": 0.538, "formation_energy_eV_per_atom": -0.287, "structure_is_from": "the Materials Project"}, {"formula": "SrAg", "space_group": "Pnma", "share_of_atoms": 0.282, "formation_energy_eV_per_atom": -0.289, "structure_is_from": "the Materials Project"}, {"formula": "SrCu13", "space_group": "Fm-3c", "share_of_atoms": 0.179, "formation_energy_eV_per_atom": -0.031, "structure_is_by_analogy": true}], "energy_above_that_mixture_meV_per_atom": 39}, "structure": {"cell": {"a": 8.251, "b": 9.272, "c": 16.038}, "sites": [["Sr", "8f", 0.25, 0.25, 0.25], ["Sr", "8g", 0.2492, 0, 0], ["Cu", "8i", 0, 0, 0.3336], ["Ag", "8i", 0, 0, 0.1721], ["Ag", "16m", 0, 0.2419, 0.4139]], "relaxed_in": "r²SCAN", "before_relaxation": {"source": "a calculated one from the Alexandria database", "space_group": "Fmmm", "cell": {"a": 8.216, "b": 9.447, "c": 16.282}, "sites": [["Sr", "8f", 0.25, 0.25, 0.25], ["Sr", "8g", 0.2491, 0, 0], ["Cu", "8i", 0, 0, 0.334], ["Ag", "8i", 0, 0, 0.172], ["Ag", "16m", 0, 0.2422, 0.414]]}}, "notes_on_the_results": {"notes": ["No lower state came from starting with parallel spins."]}, "run_times": {"relaxation_and_ground_state": ["The learned potential PET-MAD, first guess at the structure, which DFT may not use (12 atoms): 21 s on 4 vCPUs (AMD EPYC).", "r²SCAN single point, 4 runs (12 atoms): from 16 s (128 k-points, light settings) to 40 s (32 k-points, spin-polarised) on 4 vCPUs, summing to 1.9 min.", "r²SCAN single point (12 atoms, 288 k-points): 18 s on 16 vCPUs (Intel Xeon).", "r²SCAN relaxation (12 atoms, 128 k-points, 4 steps): 12 s on 16 vCPUs (AMD EPYC).", "r²SCAN single point with band energies (12 atoms, 189 k-points, bands at 137 k-points): 19 s on 16 vCPUs (AMD EPYC).", "Together these used 22 vCPU-minutes."]}}